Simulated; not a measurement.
{"material": "amorphous Si₃₆Al₂₈Sr₂₀B₁₆ oxide", "family": "silicate glasses and oxynitrides", "design": {"base": "Si", "second": "B", "second_percent": 16, "third": "Sr", "third_percent": 20, "fourth": "Al", "fourth_percent": 28, "nitrogen": 0}, "nominal_atomic_percent": {"Al": 10.85, "B": 6.2, "O": 61.24, "Si": 13.95, "Sr": 7.75}, "method": "One cell of this glass, which learned potentials quenched from the melt and DFT then relaxed. One cell's values scatter about the glass's. Springs kept the hot anions from pairing. So fast a quench leaves more disorder than a real glass has, and the composition may really crystallise or unmix. VASP then calculated the cells in r²SCAN+rVV10 at one k-point, without spin. A cell counts as relaxed if no force is over 0.15 eV/Å. A learned potential proposes how the ions follow a strain or a field, and directions in which it slides are pinned. That can leave one cell's modulus a fifth too high. The moduli are Voigt's averages, an upper bound. Neighbours are counted within 1.32 times the cation's usual distance to its three nearest anions, and their means are over the cations. The mean bond length averages each kind of bond's median. The formation energy is from the elements' crystals and molecules, whose runs had their own cutoff and k-meshes, with no correction. The electrons' responses are plain r²SCAN's. The spectrum is of independent electrons on a finer mesh, with the empty bands raised by HSE06's shift. Tauc's line is fitted where α is 30,000 to 200,000 per cm, and no gap is given where it ends well below the cells' lowest transitions. The index is at 633 nm, from ε∞ in a finite field, with that spectrum's dispersion.", "check_against_measurements": {"summary": "Against measurements on dense films and bulk glasses of oxides and oxynitrides, this method's mean error, and its root-mean-square error in a change, were: density 1% low and 5% (45 cases); Young's modulus 18% low and 21% (29 cases); index 1% high and 3% (34 cases); dielectric constant κ 3% low and 37% (76 cases); Tauc gap 13% low and 23% (31 cases, and 1 with no value). Over amorphous materials of all sorts, they were 1% high and 2% for 50 bond lengths, and 1% high and 13% for 53 coordination numbers. No formation energy or thermal conductivity was compared.", "properties": {"density": {"bar": "met", "least_change_taken_as_resolved": "12%"}, "Young's modulus": {"bar": "missed, with an error in a change of 21% (23% among films), against a bar of 11% and 64% for predicting no change", "least_change_taken_as_resolved": "26%"}, "refractive index": {"bar": "missed, with an error in a change of 4.1% among films, against a bar of 3.5% and 19% for predicting no change", "least_change_taken_as_resolved": "7%"}, "dielectric constant κ": {"bar": "missed, with an error in a change of 37% (45% among films), against a bar of 15% and 90% for predicting no change", "least_change_taken_as_resolved": "57%"}, "Tauc gap": {"bar": "missed, with an error in a change of 23%, against a bar of 9% and 39% for predicting no change", "least_change_taken_as_resolved": "26%"}, "mean bond length": {"bar": "missed, with an error in a change of 2.7% among films, against a bar of 2% and 22% for predicting no change", "least_change_taken_as_resolved": "4%"}, "mean coordination number": {"bar": "missed, with an error in a change of 13% (15% among films), against a bar of 10% and 69% for predicting no change", "least_change_taken_as_resolved": "17%"}}}, "atoms_in_the_cell": {"Al": 11, "B": 7, "O": 62, "Si": 14, "Sr": 7}, "density_g_per_cm3": 2.737, "youngs_modulus_gpa": 61.174, "mean_coordination": 4.41, "mean_bond_length_angstrom": 1.925, "formation_energy_ev_per_atom": -3.079, "static_dielectric_constant": 7.507, "refractive_index": 1.54, "tauc_gap_ev": 6.652, "bulk_modulus_gpa": 38.249, "shear_modulus_gpa": 24.798, "electronic_dielectric_constant": 2.34, "hse06_gap_between_levels_at_gamma_ev": 5.7, "failures": [], "structure_from_the_learned_potential": {"cubic_cell_side_angstrom": 11.324, "positions_angstrom": {"Al": [[8.753, 9.033, 2.181], [1.785, 9.138, 6.223], [0.715, 4.301, 5.337], [2.943, 3.381, 0.692], [3.969, 7.799, 4.621], [7.046, 9.448, 11.146], [7.468, 0.454, 1.887], [2.834, 0.028, 7.791], [9.569, 4.614, 0.144], [7.297, 5.774, 7.564], [4.271, 6.265, 9.371]], "B": [[3.596, 1.162, 10.342], [5.876, 0.971, 0.255], [7.242, 3.151, 0.007], [2.295, 5.909, 11.272], [6.658, 7.474, 1.839], [8.568, 7.652, 6.006], [2.465, 7.179, 2.214]], "O": [[7.873, 8.803, 5.771], [1.344, 3.433, 3.985], [5.838, 1.159, 1.706], [11.248, 1.89, 2.369], [1.776, 0.782, 3.956], [7.019, 11.161, 0.224], [6.225, 8.455, 1.006], [10.679, 4.879, 10.071], [6.516, 10.85, 5.656], [4.438, 0.223, 7.179], [6.514, 2.094, 10.83], [6.767, 9.194, 9.48], [7.957, 6.451, 6.071], [5.584, 8.895, 7.108], [6.609, 4.244, 7.213], [8.758, 8.912, 0.314], [2.828, 0.388, 9.517], [4.0, 6.476, 5.712], [4.328, 8.066, 9.335], [3.534, 7.398, 2.973], [6.195, 6.764, 8.437], [1.84, 4.648, 0.223], [11.242, 8.109, 0.309], [3.038, 9.213, 5.027], [0.563, 10.24, 5.523], [10.98, 3.387, 6.42], [6.762, 4.023, 0.96], [10.908, 1.147, 5.095], [11.049, 5.988, 7.719], [6.101, 1.983, 6.325], [6.062, 6.227, 1.906], [4.662, 0.543, 10.979], [5.558, 8.575, 4.466], [1.799, 0.986, 6.696], [5.185, 5.572, 10.691], [4.561, 0.792, 4.482], [4.403, 3.891, 5.749], [2.176, 9.736, 7.818], [8.867, 1.694, 6.512], [1.602, 9.736, 1.44], [9.184, 6.302, 0.506], [9.563, 3.057, 4.169], [3.242, 2.482, 10.549], [11.005, 5.705, 5.045], [7.791, 7.631, 2.631], [9.825, 7.408, 9.553], [9.819, 4.047, 1.787], [1.165, 7.424, 2.607], [8.623, 5.244, 8.532], [2.661, 6.859, 0.866], [8.062, 10.467, 2.84], [2.021, 4.722, 6.401], [2.501, 6.263, 9.962], [3.883, 5.168, 8.049], [8.623, 1.714, 2.063], [6.68, 3.893, 4.5], [9.912, 7.849, 6.111], [2.554, 2.236, 1.969], [8.438, 3.432, 10.744], [1.183, 7.543, 6.301], [10.429, 9.049, 2.629], [4.254, 4.284, 1.444]], "Si": [[10.021, 5.876, 8.957], [3.581, 5.14, 6.455], [5.281, 0.624, 5.886], [5.75, 8.328, 8.603], [6.001, 3.555, 5.895], [5.512, 5.108, 0.846], [6.281, 9.246, 5.709], [9.995, 2.388, 5.655], [9.819, 2.631, 2.573], [1.373, 2.124, 3.069], [0.467, 8.677, 1.809], [1.028, 0.454, 5.403], [11.153, 6.761, 6.251], [9.749, 7.649, 11.158]], "Sr": [[8.374, 5.358, 3.621], [7.694, 2.432, 8.44], [9.324, 10.628, 5.052], [3.496, 10.491, 2.978], [4.851, 2.8, 3.248], [2.25, 9.043, 10.216], [1.583, 4.183, 8.837]]}}, "structure_relaxed_by_dft": {"cubic_cell_side_angstrom": 11.288, "positions_angstrom": {"Al": [[8.719, 9.042, 2.181], [1.794, 9.099, 6.177], [0.734, 4.277, 5.304], [2.938, 3.358, 0.655], [3.959, 7.735, 4.614], [7.008, 9.457, 11.109], [7.406, 0.48, 1.932], [2.836, 0.006, 7.768], [9.553, 4.623, 0.152], [7.291, 5.752, 7.531], [4.273, 6.25, 9.34]], "B": [[3.58, 1.134, 10.308], [5.835, 0.985, 0.29], [7.222, 3.172, 0.054], [2.271, 5.882, 11.221], [6.595, 7.5, 1.843], [8.559, 7.612, 5.944], [2.41, 7.084, 2.24]], "O": [[7.861, 8.755, 5.668], [1.356, 3.398, 3.951], [5.765, 1.16, 1.751], [11.181, 1.854, 2.352], [1.77, 0.756, 3.914], [6.991, 11.162, 0.257], [6.156, 8.484, 1.003], [10.665, 4.891, 10.048], [6.502, 10.804, 5.604], [4.456, 0.183, 7.197], [6.451, 2.136, 10.855], [6.748, 9.197, 9.435], [7.944, 6.413, 6.031], [5.599, 8.836, 7.039], [6.615, 4.221, 7.179], [8.709, 8.914, 0.314], [2.805, 0.35, 9.496], [4.077, 6.455, 5.752], [4.319, 8.053, 9.279], [3.463, 7.182, 3.043], [6.194, 6.742, 8.416], [1.826, 4.608, 0.178], [11.197, 8.117, 0.307], [3.048, 9.175, 4.982], [0.568, 10.201, 5.499], [10.986, 3.376, 6.42], [6.772, 4.073, 1.003], [10.892, 1.158, 5.093], [11.035, 5.986, 7.691], [6.097, 1.954, 6.334], [5.99, 6.255, 1.922], [4.638, 0.518, 10.96], [5.531, 8.535, 4.384], [1.836, 0.978, 6.66], [5.178, 5.568, 10.668], [4.516, 0.792, 4.506], [4.401, 3.848, 5.745], [2.164, 9.689, 7.776], [8.845, 1.699, 6.52], [1.64, 9.7, 1.446], [9.142, 6.304, 0.501], [9.548, 3.065, 4.176], [3.248, 2.464, 10.478], [10.981, 5.669, 5.014], [7.747, 7.643, 2.613], [9.788, 7.418, 9.511], [9.811, 4.054, 1.791], [1.114, 7.397, 2.612], [8.607, 5.239, 8.511], [2.612, 6.803, 0.883], [8.018, 10.458, 2.868], [2.041, 4.716, 6.355], [2.492, 6.266, 9.917], [3.885, 5.114, 8.052], [8.543, 1.759, 2.077], [6.649, 3.843, 4.457], [9.899, 7.827, 6.079], [2.52, 2.202, 1.911], [8.42, 3.428, 10.739], [1.219, 7.499, 6.239], [10.396, 9.079, 2.621], [4.232, 4.259, 1.432]], "Si": [[10.003, 5.881, 8.93], [3.604, 5.111, 6.453], [5.273, 0.603, 5.89], [5.746, 8.31, 8.552], [6.007, 3.515, 5.874], [5.487, 5.113, 0.866], [6.271, 9.198, 5.627], [9.975, 2.394, 5.661], [9.774, 2.637, 2.578], [1.354, 2.089, 3.026], [0.466, 8.673, 1.808], [1.044, 0.45, 5.375], [11.14, 6.735, 6.211], [9.705, 7.654, 11.119]], "Sr": [[8.284, 5.337, 3.536], [7.649, 2.411, 8.459], [9.331, 10.588, 5.046], [3.545, 10.475, 2.943], [4.721, 2.816, 3.293], [2.241, 9.006, 10.17], [1.565, 4.164, 8.783]]}}, "run_times": ["melt and quench on the learned potential PET-MAD-S 1.6 (with VASP's single points, to correct its pressure), 6 runs (98 to 103 atoms): 2,987 to 7,414 s each on 4 vCPUs (AMD EPYC, Intel Xeon).", "r²SCAN+rVV10 relaxation in VASP, 6 runs (98 to 103 atoms): 221 to 1,340 s each on 16 vCPUs (AMD EPYC, Intel Xeon).", "r²SCAN response to a field in VASP, 4 runs (98 to 103 atoms): 639 to 2,129 s each on 16 vCPUs (AMD EPYC, Intel Xeon).", "r²SCAN+rVV10 force constants in VASP, 4 runs (98 to 103 atoms): 621 to 1,193 s each on 16 vCPUs (AMD EPYC, Intel Xeon).", "r²SCAN+rVV10 elastic constants in VASP, 6 runs (98 to 103 atoms): 753 to 1,710 s each on 16 vCPUs (AMD EPYC, Intel Xeon).", "HSE06 levels in VASP, 4 runs (98 to 103 atoms): 121 to 258 s each on 16 vCPUs (AMD EPYC, Intel Xeon).", "r²SCAN optical spectrum in VASP, 4 runs (98 to 103 atoms): 548 to 666 s each on 16 vCPUs (AMD EPYC, Intel Xeon).", "r²SCAN response to a field in VASP (again, by damped steps, as the Born charges had missed their sum rule), 2 runs (101 to 103 atoms): 1,141 to 2,745 s each on 16 vCPUs (AMD EPYC, Intel Xeon)."]}